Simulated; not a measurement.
{"series": "Binding of SO₄²⁻, to give Au(III) with n × sulfate, at a net charge of +3 − 2n", "what_changes": "the number of ligands, n", "about": "These values are gathered from the members' own records, and the series may have further members that aren't given here. A pair of members is compared in the methods that have both. The methods disagree on it if two put it in opposite orders, each by more than any stated margin, and it's otherwise too close to tell if one is within that margin. Signs are counted likewise. A percentage is null where the mean size is within the margin. Agreement between methods doesn't show that they're right.", "quantities": [{"quantity": "log₁₀ K of binding, with 12 outer waters", "methods_and_checks": ["Single points in def2-TZVPD and SMD water, with any CCSD(T) in a local approximation (DLPNO) and near its basis limit, on B3LYP-D4's structures and vibrations of the lowest forms that a learned potential proposed, at 25 °C. Any CCSD(T) has ωB97M-V's outer waters. All methods share their arrangements, which scatter by about 6 kJ/mol a solute, so small differences between members may be chance. Against 553 binding constants that were measured, or follow from measured constants, ωB97M-V's values with 12 outer waters were 2.5 powers of ten off on average (50% of their mean size), with a mean error of +1.8. The other methods' average misses were: PBE0-D3(BJ) 3.3, r²SCAN-D4 2.9, CCSD(T) 2.5 (on 131). Between like-charged cases that differ only in the ion or the ligand, the 2741 changes were off by 67% of their measured mean size, and 92% of the 1754 of a power of ten or more had the right sign. Within one oxidation state, the 2708 changes were off by 67% of their measured mean size, and 92% of the 1736 of a power of ten or more had the right sign. The check of ωB97M-V, whose marks were 2 powers of ten, 50% and 85%, was missed."], "members": [{"member": "n = 1", "note": "[Au(H₂O)₄]³⁺ + SO₄²⁻ ⇌ [Au(SO₄)(H₂O)₃]⁺ + H₂O.", "ωB97M-V": 8.0, "PBE0-D3(BJ)": 10.0, "r²SCAN-D4": 9.7}, {"member": "n = 2", "note": "[Au(SO₄)(H₂O)₃]⁺ + SO₄²⁻ ⇌ [Au(SO₄)₂(H₂O)₂]⁻ + H₂O.", "ωB97M-V": 0.2, "PBE0-D3(BJ)": 0.6, "r²SCAN-D4": -0.2}], "agreement": {"margin": 0.5, "all methods": {"on_each_member's_sign": {"agree": 1, "disagree": 0, "too_close_to_tell": 1}, "on_each_pair's_order": {"agree": 1, "disagree": 0}}, "PBE0-D3(BJ) against ωB97M-V": {"on_each_member's_sign": {"agree": 1, "disagree": 0, "too_close_to_tell": 1}, "on_each_pair's_order": {"agree": 1, "disagree": 0}, "mean_difference": 1.2, "mean_absolute_difference_as_percent_of_the_mean_size": 29.3, "mean_absolute_difference_in_changes_between_members_as_percent_of_their_mean_size": 20.5}, "r²SCAN-D4 against ωB97M-V": {"on_each_member's_sign": {"agree": 1, "disagree": 0, "too_close_to_tell": 1}, "on_each_pair's_order": {"agree": 1, "disagree": 0}, "mean_difference": 0.65, "mean_absolute_difference_as_percent_of_the_mean_size": 25.6, "mean_absolute_difference_in_changes_between_members_as_percent_of_their_mean_size": 26.9}}}, {"quantity": "log₁₀ K of binding, with no outer waters", "methods_and_checks": ["Single points in def2-TZVPD and SMD water, with any CCSD(T) in a local approximation (DLPNO) and near its basis limit, on B3LYP-D4's structures and vibrations of the lowest forms that a learned potential proposed, at 25 °C. Each species' form was chosen by ωB97M-V, allowing for outer waters, and so needn't be its lowest without them, or in another method. Against 553 binding constants that were measured, or follow from measured constants, ωB97M-V's values with no outer waters were 9.3 powers of ten off on average (185% of their mean size), with a mean error of +9.3. The other methods' average misses were: PBE0-D3(BJ) 10.0, r²SCAN-D4 10.1, LC-ωPBE-D3(BJ) 10.4, CCSD(T) 9.1 (on 188). Between like-charged cases that differ only in the ion or the ligand, the 2741 changes were off by 121% of their measured mean size, and 93% of the 1754 of a power of ten or more had the right sign. Within one oxidation state, the 2708 changes were off by 120% of their measured mean size, and 93% of the 1736 of a power of ten or more had the right sign. The check of ωB97M-V, whose marks were 2 powers of ten, 50% and 85%, was missed."], "members": [{"member": "n = 1", "note": "[Au(H₂O)₄]³⁺ + SO₄²⁻ ⇌ [Au(HSO₄)(OH)(H₂O)₂]⁺ + H₂O.", "ωB97M-V": 28.9, "PBE0-D3(BJ)": 31.2, "r²SCAN-D4": 32.9, "LC-ωPBE-D3(BJ)": 28.5, "CCSD(T)": 33.5}, {"member": "n = 2", "note": "[Au(HSO₄)(OH)(H₂O)₂]⁺ + SO₄²⁻ ⇌ [Au(SO₄)₂(H₂O)₂]⁻ + H₂O.", "ωB97M-V": 17.9, "PBE0-D3(BJ)": 20.1, "r²SCAN-D4": 21.6, "LC-ωPBE-D3(BJ)": 18.3, "CCSD(T)": 19.4}], "agreement": {"margin": 0.5, "all methods": {"on_each_member's_sign": {"agree": 2, "disagree": 0}, "on_each_pair's_order": {"agree": 1, "disagree": 0}}, "PBE0-D3(BJ) against ωB97M-V": {"on_each_member's_sign": {"agree": 2, "disagree": 0}, "on_each_pair's_order": {"agree": 1, "disagree": 0}, "mean_difference": 2.25, "mean_absolute_difference_as_percent_of_the_mean_size": 9.6, "mean_absolute_difference_in_changes_between_members_as_percent_of_their_mean_size": 0.9}, "r²SCAN-D4 against ωB97M-V": {"on_each_member's_sign": {"agree": 2, "disagree": 0}, "on_each_pair's_order": {"agree": 1, "disagree": 0}, "mean_difference": 3.85, "mean_absolute_difference_as_percent_of_the_mean_size": 16.5, "mean_absolute_difference_in_changes_between_members_as_percent_of_their_mean_size": 2.7}, "LC-ωPBE-D3(BJ) against ωB97M-V": {"on_each_member's_sign": {"agree": 2, "disagree": 0}, "on_each_pair's_order": {"agree": 1, "disagree": 0}, "mean_difference": 0.0, "mean_absolute_difference_as_percent_of_the_mean_size": 1.7, "mean_absolute_difference_in_changes_between_members_as_percent_of_their_mean_size": 7.3}, "CCSD(T) against ωB97M-V": {"on_each_member's_sign": {"agree": 2, "disagree": 0}, "on_each_pair's_order": {"agree": 1, "disagree": 0}, "mean_difference": 3.05, "mean_absolute_difference_as_percent_of_the_mean_size": 13.0, "mean_absolute_difference_in_changes_between_members_as_percent_of_their_mean_size": 28.2}}}, {"quantity": "the product's shortest bond from the centre to that ligand, in Å", "methods_and_checks": ["B3LYP-D4 in C-PCM water, with no outer waters. Each species' form was chosen by ωB97M-V, allowing for outer waters, and so needn't be its lowest without them, or in another method."], "members": [{"member": "n = 1", "note": "In [Au(HSO₄)(OH)(H₂O)₂]⁺.", "B3LYP-D4": 1.993}, {"member": "n = 2", "note": "In [Au(SO₄)₂(H₂O)₂]⁻.", "B3LYP-D4": 1.989}]}]}